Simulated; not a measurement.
{"formula": "MgInCrO4", "space_group": "P4_122", "property": "magnetic ground state among collinear orders", "method": {"name": "r²SCAN+U (U = 1 eV on Cr)", "program": "dft", "known_error": "On oxides and halides with a U in our tests, it told rightly whether a magnet has a net moment or is an antiferromagnet in 158 of 184, missed measured ordered moments by 0.3 μB on average, and gave an order to 10 of 11 that really have none. Its competing phases and elements may have used any of our builds. Put on one zero, their energies agreed within 0.13 meV per atom in nine of ten, but about one magnetic run in fifty ended in another state."}, "notes": ["The moments are spins alone, and a site's is that within a sphere whose radius is about 0.4 of its atom's shortest bond.", "In our tests on oxides, the gap in r²SCAN with a U missed measured ones by 0.5 eV on average, and was about as often too wide as too narrow."], "caution": "Some of these results are doubtful; see the notes after them.", "values": {"magnetic_order": "antiferromagnetic", "kind_of_order_is_decided_in_this_method": true, "net_moment_μB_per_formula_unit": 0.0, "site_moments_μB": {"Cr": [2.46, -2.46]}, "list_of_orders": [{"order": "spins opposed in none of the Cr–Cr pairs at 2.98 Å, all at 5.34 Å and all at 5.37 Å", "energy_meV_per_magnetic_atom": -1.5}, {"order": "spins opposed in none of the Cr–Cr pairs at 2.98 Å, half at 5.34 Å and half at 5.37 Å", "energy_meV_per_magnetic_atom": -0.7}, {"order": "the ground state's order (spins opposed in all of the Cr–Cr pairs at 2.98 Å, none at 5.34 Å and all at 5.37 Å)", "energy_meV_per_magnetic_atom": -0.4}, {"order": "spins opposed in half of the Cr–Cr pairs at 2.98 Å, half at 5.34 Å and none at 5.37 Å", "energy_meV_per_magnetic_atom": -0.4}, {"order": "parallel spins", "energy_meV_per_magnetic_atom": 0}]}, "structure": {"cell": {"a": 6.13, "c": 8.595}, "sites": [["Mg", "4c", 0.2509, 0.2509, 0.375], ["In", "4a", 0, 0.2631, 0], ["Cr", "4b", 0.5, 0.2641, 0], ["O", "8d", 0.0283, 0.2661, 0.7481], ["O", "8d", 0.267, 0.4918, 0.9836]], "relaxed_in": "r²SCAN+U (U = 1 eV on Cr)", "starting_structure": "a calculated one from the Open Quantum Materials Database"}, "ground_state": {"method": "r²SCAN+U", "program": "dft", "energy_above_hull_meV_per_atom": 42}, "notes_on_the_results": {"notes": ["By their coarse meshes of k-points, the list's energies can be several meV off.", "Spins are opposed in all of the Cr–Cr pairs at 2.97 Å.", "This is the lowest state found from nine collinear starts. The list's distances and energies, per Cr, are from rougher runs with fewer k-points, on the structure relaxed from parallel spins. With the two compared states relaxed and with the full k-points, this state lies 2.1 meV per Cr below parallel spins. The order that is lowest in the list has no final run to set against this one, so the pattern of the opposed spins is in doubt. The list leaves out further states, from −0.1 up."]}}